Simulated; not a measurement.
{"formula": "HgCdTe2", "space_group": "Pmn2_1", "property": "spin–orbit splittings at the band edges", "method": {"name": "r²SCAN with spin–orbit coupling", "program": "dft", "known_error": "In our tests on 11 semiconductors with no atom heavier than tellurium, r²SCAN's split-off energies were typically 5% under the measured ones (in Carrier and Wei, arXiv:cond-mat/0403409), while its gaps are usually too narrow, and its spin splittings have had only one test against measurement (Sakano et al., arXiv:1205.3005)."}, "notes": ["The bands, and so the gap, were made self-consistent with spin–orbit coupling, with no atom moved.", "Coordinates of k are in the reciprocal axes of the conventional cell.", "The remaining notes are on the crystal's structure and ground state.", "The ground state's two gaps alone don't show whether spin–orbit coupling has inverted the bands.", "With spin–orbit coupling a gap in r²SCAN+rVV10 is usually too narrow, unless the bands are inverted, so it needn't be nearer the real one than the gap without."], "caution": "Some of these results are doubtful; see the notes after them.", "values": {"r²SCAN_gap_without_the_coupling_eV": 0.34, "r²SCAN_gap_with_the_coupling_eV": 0.1, "valence_top_at": "Γ", "conduction_bottom_at": "near k = (0, 0.01, 0)", "valence_spin_splitting_meV": 0, "valence_spin_splitting_coefficient_α_eV_Å": 0.33, "conduction_spin_splitting_meV": 13, "conduction_spin_splitting_coefficient_α_eV_Å": 1.6}, "structure": {"cell": {"a": 4.604, "b": 7.965, "c": 7.568}, "sites": [["Hg", "2a", 0, 0.0829, 0], ["Cd", "2a", 0, 0.4177, 0.4997], ["Te", "2a", 0, 0.0841, 0.3739], ["Te", "2a", 0, 0.4173, 0.8729]], "relaxed_in": "r²SCAN+rVV10", "starting_structure": "a calculated one from the Alexandria database"}, "ground_state": {"method": "r²SCAN+rVV10", "program": "dft", "energy_above_hull_meV_per_atom": 9, "magnetic_order": "none"}, "notes_on_the_results": {"notes": ["In so narrow a gap the coupling may have inverted the bands, which this calculation doesn't check.", "r²SCAN's gap with the coupling, 0.10 eV, is well under HSE06's with spin–orbit coupling, 0.43, which can make the spin splittings many times too large.", "Without the coupling, the valence edge at Γ has three levels within 116 meV. With it, the second pair of levels there lies 77 meV lower than the first, and the third 822 meV lower. The closest fit to one threefold level has a split-off energy of 779 meV. That doesn't count as a value, since the coupling may have carried them past the other edge.", "Without the coupling, the conduction edge isn't a threefold level that lies clear of the other bands, so it gets no split-off energy.", "Spins at the valence edge: the band's two branches lie within 1 meV of each other. Near Γ they part by 2αk, with a linear coefficient α of 0.33 eV Å along [1 0 0], 0.13 along [0 1 0], and next to nothing at right angles to both. The spins circle round the point at right angles to k, in Rashba's pattern. Their component along any one axis makes up at most 75% of their squared length, with each direction of k weighted by its splitting squared. By the same measure, Rashba's pattern makes up 93%.", "Spins at the conduction edge: the band's two branches lie 13 meV apart. The edge lies 0.004 Å⁻¹ from Γ, where time reversal makes them meet, and 2.8 meV lower than the band there. Near Γ they part by 2αk, with a linear coefficient α of 1.55 eV Å along [0 1 0], 0.69 along [1 0 0], and next to nothing at right angles to both. The spins circle round the point at right angles to k, in Rashba's pattern. Their component along any one axis makes up at most 84% of their squared length, with each direction of k weighted by its splitting squared. By the same measure, Rashba's pattern makes up 87%.", "The remaining notes are on the crystal's structure and ground state.", "In r²SCAN+rVV10, a gap as narrow as this crystal's is often half the real one, or less."]}, "run_times": {"this_property": ["r²SCAN single point, 2 runs (8 atoms): 10 s (45 k-points) and 20 s (144 k-points) on 4 vCPUs.", "r²SCAN single point with band energies (8 atoms, 90 k-points, bands at 111 k-points): 14 s on 16 vCPUs (AMD EPYC).", "r²SCAN single point with band energies, 2 runs (8 atoms, 90 k-points, bands at 4 k-points): 15 to 18 s each on 4 vCPUs (AMD EPYC).", "r²SCAN+SOC single point with band energies (8 atoms, 54 k-points, with a search for the band edges over many further k-points): 49 s on 16 vCPUs (AMD EPYC).", "Together these used 21 vCPU-minutes."]}}